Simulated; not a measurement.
{"property": "core-level binding energies and their shifts (XPS)", "surface": "hydroxylated monoclinic HfO₂(-111), with 2.3 terminal OH, 2.3 bridging OH and 2.3 H₂O per nm²", "species": "What this step leaves on the surface.", "step": "First ligand exchange, on hydroxylated monoclinic HfO₂(-111), with 2.3 terminal OH, 2.3 bridging OH and 2.3 H₂O per nm²: Ti(OiPr)₄ binds at O–H and loses OiPr as iPrOH", "equation": "O–H* + Ti(OiPr)₄ → O–Ti(OiPr)₃* + iPrOH", "notation": "A star marks what is bound to the surface. OiPr is isopropoxo.", "molecules": ["Ti(OiPr)₄, tetraisopropoxotitanium (TTIP)", "iPrOH, isopropanol"], "structure_from": "r²SCAN+rVV10 in our DFT code relaxed it, after a search with a learned potential. In that functional the step's energy is -2.28 eV, where a negative one is downhill. That doesn't show that the step occurs, and the product may have lower forms.", "series": ["Core levels after a step on several surfaces: Ti(OiPr)₄ binds at X–H and loses OiPr as iPrOH, changing the surface", "Core levels after a step on hydroxylated monoclinic HfO₂(-111), with 2.3 terminal OH, 2.3 bridging OH and 2.3 H₂O per nm²: TiL₄ binds at O–H and loses L as HL, changing the ligand L"], "slab": "The slab was cut from the bulk crystal, with 3 trilayers, of which the lowest is held. Water was partly split on it, at places that were sought with the learned potential PET-MAD and ranked in r²SCAN+rVV10. Its back has the same ending, which is held too. Here its cell has 87 O, 36 Hf, 44 H, Ti and 9 C in all, on 1.31 nm², which makes 0.76 of the added species per nm².", "definition": "A binding energy is the energy that takes one electron out of that atom's core shell, with the other electrons relaxed and the nuclei held, as in the main line of an X-ray photoelectron spectrum (XPS). It counts from the clean face's vacuum level, with the substrate's own lines held where they are on the clean face, as spectra are aligned in practice. A measured spectrum counts from the sample's Fermi level, and so lies several eV lower, so it's the distances between the lines here, the substrate's included, that compare with one. A shift is this line less the other, so that a positive one is a higher binding energy. Its initial-state part is the change in the depth of the shell's Kohn–Sham level without a hole, and its final-state part is the rest, which is negative where the hole is better screened. Satellites, multiplets and vibrations are left out.", "method": "Plane-wave PAW DFT in VASP 6.6.1, in r²SCAN, HSE06 and PBEsol, all on that one structure, with a cutoff of 450 eV, real-space projectors, Gaussian smearing of 0.05 eV, the Γ point, and the Coulomb kernel cut off across the vacuum. The PAW files are O, Hf_sv_GW, H, Ti_sv and C. Each energy is the difference of two self-consistent total energies, with and without the hole (ΔSCF). The hole is spherical and has no spin, and the rest of the core is frozen. The runs have no spin. The electron leaves the slab. Our own classical correction turns the thin slab, with a hole in every cell, into a thick solid with one hole. It treats the hole as a charge in a layered dielectric (after Komsa and Pasquarello, Phys. Rev. Lett. 110, 095505, 2013), whose permittivity is the slab's own answer to a field in r²SCAN. With a hole the bands' fillings are held, with few or no empty bands, so VASP's warnings of too few bands and of their order are expected. The energy is minimised until a step gains under 3 meV, or for at most 16 steps (twice, if those still gain over 30), in PBEsol from the ground state's orbitals, and then in each other functional from the last one's. That aims at the state which grows out of the ground state, though where the hole pulls an empty level down, electrons can drift into it. Charges are Bader's, from critic2, and count the hole's own. They're only a rough guide to a shift, since a hole makes its atom's basin swell, and the border between two atoms of one element moves easily. So a species' gain of Bader electrons overstates what the hole draws from the slab, most of all where its atom is bonded to the surface. A bond here is a distance within about 0.4 Å of the sum of two covalent radii.", "scale": "The calculation gives only differences, so each functional is made to match one measured line of each element, which no shift depends on: Ti 2p3/2 at 453.8 eV from the Fermi level in titanium (as given by the X-Ray Data Booklet), with HSE06 made to match r²SCAN on TiCl4 gas instead; O 1s at 539.9 eV in H2O gas (as given by Ozaki et al., 2016); C 1s at 290.84 eV in CH4 gas (as given by Wang and Chong, 2025); Hf 4f7/2 at 14.2 eV from the Fermi level in hafnium (as given by the X-Ray Data Booklet), with HSE06 made to match r²SCAN on HfCl4 gas instead. ", "known_errors": "Our lab check was on OH, water and small molecules on oxides, half of them on TiO₂. r²SCAN missed 14 measured shifts between two lines of one element in one sample by 0.30 eV on average, or 11% of their mean size (HSE06 by 0.31 eV and PBEsol by 0.29 eV), and by 1.1 at most, and had the right sign in 14 of the 14 of 0.2 eV or more. It missed 4 distances between lines of unlike elements by 0.34 eV on average, or 0.16% (HSE06 by 0.26 eV and PBEsol by 0.53 eV), and by 0.5 at most. That met our own marks. It had no case like this one, with such a species on this sort of substrate, so these values' errors may be larger. A transition metal's own line in a compound is less sure: r²SCAN missed 6 measured shifts of Ti, Cr, Fe and Co between gases by 0.45 eV on average, or 18% (HSE06 by 0.30 eV). The scale of Ti and Hf is set in a metallic crystal, and carries over to other materials less well. On such scales r²SCAN's binding energies of gases were off from measurements by -0.1 to +0.1 eV for Sn, -1.2 to -0.3 eV for Ti, -1.1 to -0.3 eV for Cr, +0.3 to +0.4 eV for Fe and +0.2 to +0.9 eV for Co (at most 0.3%), and no other element was tested. A distance between such a line and another element's has that error too, and shifts between like compounds should be surer. On the molecules by which we chose the PAW files, r²SCAN's shifts differed on average from those of all-electron PySCF, whose whole core relaxes, by 0.09 eV for Ti (3%; 3 molecules; 0.10 eV in the final-state part alone), 0.03 eV for O (2%; 8 molecules; 0.05 eV in the final-state part alone), 0.05 eV for C (1%; 10 molecules; 0.03 eV in the final-state part alone) and 0.04 eV for Hf (2%; 3 molecules; 0.25 eV in the final-state part alone). In tests on a few insulators and semiconductors, a line moved by 0.03 eV on average and 0.16 at most with the holes twice as far apart, at the same coverage (21 holes, in PBEsol); by 0.03 eV on average and 0.10 at most with a thicker slab (9 holes, in PBEsol); by 0.01 eV on average and 0.08 at most with a finer k-mesh (15 holes, in PBEsol); by 0.03 eV on average and 0.13 at most with a cutoff of 600 eV and exact projectors (9 holes, in r²SCAN). Between our thin slabs of one compound, the distance of the substrate's own lines from each other varies by up to about 0.4 eV (0.7 in SrTiO₃). No shift of a surface species from a free molecule was checked against measurements, and such a one also has the error of the face's vacuum level. The lines are for this coverage, and include the field of the species in the other cells. In three PBEsol tests outside metals, a quarter of the coverage moved a line by 0.14 to 0.37 eV, or 14 to 27% of the species' change to the vacuum level. A line also depends on its structure: bonds 0.02 Å shorter moved one molecule's Hf 4f by 0.22 eV.", "substrate": {"about": "Its own lines are of a hole on one atom near the clean slab's middle, which is only 5 Å under its outermost atoms, moved by their initial-state shifts to the mean of that element's atoms there.", "binding_energy_eV": {"Hf 4f7/2": {"r²SCAN": 20.85, "HSE06": 20.83, "PBEsol": 20.5}, "O 1s": {"r²SCAN": 534.74, "HSE06": 534.72, "PBEsol": 534.89}}, "standard_deviation_of_those_atoms'_levels_in_r²SCAN_eV": {"Hf": 0.04, "O": 0.27}, "electronic_permittivity_in_the_slab's_middle_in_r²SCAN": 4.5, "change_of_the_vacuum_level_from_the_clean_face's_in_r²SCAN_eV": -0.28}, "lines": [{"line": "Ti 2p3/2", "atom": "Ti1", "which_is": "Ti in C9H21O3Ti, bonded to 3 O, and to 3 O of the surface", "atoms_like_it_with_itself": 1, "bond_lengths_ang": {"O": [1.8, 1.83, 2.01], "surface O": [1.94, 2.09, 2.38]}, "height_over_the_clean_face's_outermost_heavy_atom_ang": 0.4, "binding_energy_eV": {"r²SCAN": 462.32, "HSE06": 462.57, "PBEsol": 461.93}, "shifts": [{"from": "free Ti(OiPr)4's Ti bonded to 4 O", "eV": {"r²SCAN": 0.02, "HSE06": 0.09, "PBEsol": -0.05}, "initial-state_part_in_r²SCAN_eV": 1.23, "final-state_part_in_r²SCAN_eV": -1.21}], "in_r²SCAN": {"bader_charge_without_and_with_the_hole_e": [2.29, 2.06], "species'_gain_of_bader_electrons_with_the_hole": 0.48, "correction_for_the_hole's_images_already_included_eV": 2.79}}, {"line": "O 1s", "atom": "O2", "which_is": "O in C9H21O3Ti, bonded to C and Ti, and to Hf of the surface", "atoms_like_it_with_itself": 1, "bond_lengths_ang": {"C": [1.45], "Ti": [2.01], "surface Hf": [2.16]}, "height_over_the_clean_face's_outermost_heavy_atom_ang": 0.2, "binding_energy_eV": {"r²SCAN": 535.85, "HSE06": 535.88, "PBEsol": 535.95}, "shifts": [{"from": "the substrate's own line", "eV": {"r²SCAN": 1.12, "HSE06": 1.16, "PBEsol": 1.07}, "initial-state_part_in_r²SCAN_eV": 0.69, "final-state_part_in_r²SCAN_eV": 0.43}, {"from": "free Ti(OiPr)4's O bonded to C and Ti", "eV": {"r²SCAN": -0.47, "HSE06": -0.45, "PBEsol": -0.48}, "initial-state_part_in_r²SCAN_eV": 0.52, "final-state_part_in_r²SCAN_eV": -0.99}], "in_r²SCAN": {"bader_charge_without_and_with_the_hole_e": [-1.22, -0.74], "species'_gain_of_bader_electrons_with_the_hole": 0.24, "correction_for_the_hole's_images_already_included_eV": 2.75}}, {"line": "C 1s", "atom": "C3", "which_is": "C in C9H21O3Ti, bonded to H, O and 2 C", "atoms_like_it_with_itself": 3, "bond_lengths_ang": {"H": [1.1], "O": [1.42], "C": [1.52, 1.52]}, "height_over_the_clean_face's_outermost_heavy_atom_ang": 1.6, "binding_energy_eV": {"r²SCAN": 291.05, "HSE06": 291.11, "PBEsol": 291.06}, "shifts": [{"from": "free Ti(OiPr)4's C bonded to H, O and 2 C", "eV": {"r²SCAN": -0.7, "HSE06": -0.72, "PBEsol": -0.73}, "initial-state_part_in_r²SCAN_eV": 0.3, "final-state_part_in_r²SCAN_eV": -1.0}], "in_r²SCAN": {"bader_charge_without_and_with_the_hole_e": [0.53, -0.54], "species'_gain_of_bader_electrons_with_the_hole": 0.15, "range_of_the_like_atoms'_initial-state_shifts_from_this_one_eV": [-0.31, 0.0], "correction_for_the_hole's_images_already_included_eV": 2.89}}, {"line": "O 1s", "atom": "O4", "which_is": "O in C9H21O3Ti, bonded to C and Ti", "atoms_like_it_with_itself": 2, "bond_lengths_ang": {"C": [1.42], "Ti": [1.8]}, "height_over_the_clean_face's_outermost_heavy_atom_ang": 1.5, "binding_energy_eV": {"r²SCAN": 535.75, "HSE06": 535.75, "PBEsol": 535.88}, "shifts": [{"from": "the substrate's own line", "eV": {"r²SCAN": 1.01, "HSE06": 1.03, "PBEsol": 0.99}, "initial-state_part_in_r²SCAN_eV": 0.69, "final-state_part_in_r²SCAN_eV": 0.32}, {"from": "free Ti(OiPr)4's O bonded to C and Ti", "eV": {"r²SCAN": -0.57, "HSE06": -0.58, "PBEsol": -0.56}, "initial-state_part_in_r²SCAN_eV": 0.51, "final-state_part_in_r²SCAN_eV": -1.08}], "in_r²SCAN": {"bader_charge_without_and_with_the_hole_e": [-1.11, -0.69], "species'_gain_of_bader_electrons_with_the_hole": 0.22, "range_of_the_like_atoms'_initial-state_shifts_from_this_one_eV": [0.0, 0.07], "correction_for_the_hole's_images_already_included_eV": 2.85}}, {"line": "C 1s", "atom": "C5", "which_is": "C in C9H21O3Ti, bonded to 3 H and C", "atoms_like_it_with_itself": 6, "bond_lengths_ang": {"H": [1.09, 1.09, 1.09], "C": [1.52]}, "height_over_the_clean_face's_outermost_heavy_atom_ang": 3.2, "binding_energy_eV": {"r²SCAN": 289.61, "HSE06": 289.63, "PBEsol": 289.61}, "shifts": [{"from": "free Ti(OiPr)4's C bonded to 3 H and C", "eV": {"r²SCAN": -0.54, "HSE06": -0.55, "PBEsol": -0.56}, "initial-state_part_in_r²SCAN_eV": 0.21, "final-state_part_in_r²SCAN_eV": -0.75}], "in_r²SCAN": {"bader_charge_without_and_with_the_hole_e": [0.05, -1.09], "species'_gain_of_bader_electrons_with_the_hole": 0.13, "range_of_the_like_atoms'_initial-state_shifts_from_this_one_eV": [-0.16, 0.14], "correction_for_the_hole's_images_already_included_eV": 3.11}}, {"line": "O 1s", "atom": "O6", "which_is": "surface O bonded to H and 2 Hf, and to Ti of the species", "atoms_like_it_with_itself": 1, "bond_lengths_ang": {"H": [0.97], "Hf": [2.17, 2.25], "species Ti": [2.38]}, "height_over_the_clean_face's_outermost_heavy_atom_ang": -1.0, "binding_energy_eV": {"r²SCAN": 536.6, "HSE06": 536.63, "PBEsol": 536.58}, "shifts": [{"from": "the substrate's own line", "eV": {"r²SCAN": 1.86, "HSE06": 1.9, "PBEsol": 1.69}, "initial-state_part_in_r²SCAN_eV": 1.01, "final-state_part_in_r²SCAN_eV": 0.85}], "in_r²SCAN": {"bader_charge_without_and_with_the_hole_e": [-1.31, -0.87], "correction_for_the_hole's_images_already_included_eV": 2.62}}, {"line": "Hf 4f7/2", "atom": "Hf7", "which_is": "surface Hf bonded to 6 O, and to O of the species", "atoms_like_it_with_itself": 1, "bond_lengths_ang": {"O": [2.01, 2.09, 2.1, 2.15, 2.25, 2.28], "species O": [2.16]}, "height_over_the_clean_face's_outermost_heavy_atom_ang": -1.9, "binding_energy_eV": {"r²SCAN": 20.93, "HSE06": 20.93, "PBEsol": 20.56}, "shifts": [{"from": "the substrate's own line", "eV": {"r²SCAN": 0.07, "HSE06": 0.1, "PBEsol": 0.06}, "initial-state_part_in_r²SCAN_eV": 0.01, "final-state_part_in_r²SCAN_eV": 0.06}], "in_r²SCAN": {"bader_charge_without_and_with_the_hole_e": [2.65, 2.8], "correction_for_the_hole's_images_already_included_eV": 2.55}}, {"line": "O 1s", "atom": "O8", "which_is": "surface O bonded to H and Hf, and to Ti of the species", "atoms_like_it_with_itself": 1, "bond_lengths_ang": {"H": [0.99], "Hf": [2.16], "species Ti": [1.94]}, "hydrogen_bonds": ["donated to O, 1.76 Å from the H"], "height_over_the_clean_face's_outermost_heavy_atom_ang": -0.1, "binding_energy_eV": {"r²SCAN": 535.78, "HSE06": 535.79, "PBEsol": 535.8}, "shifts": [{"from": "the substrate's own line", "eV": {"r²SCAN": 1.04, "HSE06": 1.07, "PBEsol": 0.91}, "initial-state_part_in_r²SCAN_eV": 0.43, "final-state_part_in_r²SCAN_eV": 0.61}], "in_r²SCAN": {"bader_charge_without_and_with_the_hole_e": [-1.31, -0.83], "correction_for_the_hole's_images_already_included_eV": 2.69}}, {"line": "O 1s", "atom": "O9", "which_is": "surface O bonded to 3 Hf, and to Ti of the species", "atoms_like_it_with_itself": 1, "bond_lengths_ang": {"Hf": [2.19, 2.28, 2.33], "species Ti": [2.09]}, "height_over_the_clean_face's_outermost_heavy_atom_ang": -1.5, "binding_energy_eV": {"r²SCAN": 534.73, "HSE06": 534.77, "PBEsol": 534.86}, "shifts": [{"from": "the substrate's own line", "eV": {"r²SCAN": -0.01, "HSE06": 0.04, "PBEsol": -0.03}, "initial-state_part_in_r²SCAN_eV": 0.12, "final-state_part_in_r²SCAN_eV": -0.13}], "in_r²SCAN": {"bader_charge_without_and_with_the_hole_e": [-1.34, -0.83], "correction_for_the_hole's_images_already_included_eV": 2.6}}], "agreement_of_the_functionals": {"shifts_whose_sign_they_agree_on": 8, "shifts_whose_sign_they_disagree_on": 0, "other_shifts_within_0.1_eV_of_zero_in_one_or_more": 3, "their_mean_span": "0.08 eV, or 12% of the shifts' mean size"}, "clean_face's_top_atoms'_binding_energies_in_r²SCAN_eV": ["O bonded to 2 H and Hf, 0.0 Å deep: 537.98", "Hf bonded to 6 O, 2.1 Å deep: 21.13", "O bonded to H and Hf, 0.3 Å deep: 535.97", "O bonded to H and 2 Hf, 1.0 Å deep: 536.33", "Hf bonded to 7 O, 2.6 Å deep: 21.05", "O bonded to 3 Hf, 1.7 Å deep: 534.41", "O bonded to 4 Hf, 3.0 Å deep: 535.10", "O bonded to 3 Hf, 2.3 Å deep: 534.28"], "structure": {"about": "In Å, with z along the outward normal. The atoms with lines are numbered, and the rest of the species and the slab's nearest atoms follow.", "cell_ang": [[11.87, 0.0, 0.0], [-4.945, 11.033, 0.0], [0.0, 0.0, 26.0]], "atoms": ["Ti1 0.00 0.00 0.00", "O2 -0.42 1.95 -0.21", "C3 2.78 -0.34 1.18", "O4 1.39 -0.07 1.14", "C5 -0.89 -1.92 2.80", "O6 1.68 1.00 -1.36", "Hf7 -0.02 2.14 -2.32", "O8 0.16 -1.87 -0.51", "O9 -0.87 0.06 -1.90", "C -2.26 2.87 1.08", "C -0.78 2.95 0.78", "C 0.09 2.79 2.01", "H -2.84 2.98 0.17", "H -2.51 1.92 1.56", "H -2.54 3.68 1.76", "H -0.57 3.91 0.32", "H -0.08 1.84 2.50", "H 1.15 2.86 1.75", "H -0.13 3.60 2.72", "C -3.25 -1.14 2.40", "C -1.91 -1.46 1.77", "O -1.43 -0.30 1.09", "H -3.67 -2.02 2.89", "H -3.14 -0.35 3.15", "H -3.97 -0.80 1.65", "H -2.03 -2.25 1.01", "H -0.71 -1.12 3.52", "H 0.05 -2.17 2.32", "H -1.27 -2.79 3.34", "C 3.03 -1.51 2.13", "C 3.53 0.91 1.62", "H 4.09 -1.75 2.15", "H 2.47 -2.39 1.80", "H 2.71 -1.25 3.14", "H 3.11 -0.62 0.17", "H 4.60 0.73 1.62", "H 3.34 1.74 0.94", "H 3.21 1.21 2.62", "H 2.16 1.58 -0.75", "H 0.96 -2.43 -0.35", "H -2.71 0.16 -0.04", "O 1.30 3.64 -2.56", "O 1.02 1.16 -3.86", "O -1.74 2.03 -3.52", "O -1.11 3.95 -1.97", "Hf -0.49 -1.98 -2.58", "Hf 2.76 0.21 -3.07", "Hf -3.02 0.49 -2.71", "O 0.87 5.59 -0.42", "H -5.12 2.59 -0.23", "H 3.13 -3.50 -0.22", "O -3.42 0.18 -0.71", "H 1.70 5.01 -0.36", "O 4.50 0.15 -1.92", "O -2.52 -1.45 -3.34", "O -3.93 4.88 -1.36", "H 3.81 4.15 -0.14", "H -4.66 1.09 -0.38", "O 1.53 -1.37 -2.77", "O 2.32 -3.48 -0.73", "H -4.10 -1.77 -0.93", "O -5.48 1.71 -0.39"]}, "run_times": ["the ground state of a slab in VASP, in PBEsol and then r²SCAN and then HSE06, with its answer to a field (177 atoms): 3,861 s on 16 vCPUs (AMD EPYC).", "a core hole of a slab in VASP, in PBEsol and then r²SCAN and then HSE06, 9 runs (177 atoms): 2,810 to 4,326 s each on 16 vCPUs (AMD EPYC, Intel Xeon)."]}